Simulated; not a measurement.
{"material": "amorphous Mg₀.₉Ba₀.₁O₁ on monolayer MoS₂", "family": "amorphous insulators on monolayer channels", "design": {"channel": "MoS2", "host": "Mg", "guest": "Ba", "share": 0.1, "nitrogen": 0}, "what": "one cell of amorphous Mg₀.₉Ba₀.₁O₁", "formula": "Ba6Mg57O63", "method": "Quenched from the melt with the learned potential PET-MAD, which also gave the vibrations, and relaxed with its cell in r²SCAN (our DFT code). The gap with vibrations is from one snapshot, so its difference from the gap at rest is noisy. A gap is at Γ. It passes over one filled level for every 20 anions, and up to as many empty ones that are spread over fewer than ten atoms. The optical permittivity is from r²SCAN in VASP.", "check_against_measurements": {"summary": "This method failed its check, against 20 barriers for holes by photoemission on MoS₂ and WS₂ of one or more layers. A change of insulator was 1.31 eV off (root mean square), where 0.5 was allowed and predicting no change gives 1.28. The values were 1.0 eV off, and the worst, one each of TiO₂ and ZnO, 2.5 eV. Three changes of channel on silica were 0.95 eV off, against 0.57. Six conduction edges by internal photoemission were from 0.4 eV too low to 1.4 eV too high. These figures are from before hydrogen was tethered to the anions in the melt. The channel's gap, which the barrier for electrons subtracts, is unchecked, as are the density, the permittivity and the bonds.", "properties": {}}, "caveats": ["By our own rule, a cell is partly crystallised if its cations' strongest Bragg peak is over half a perfect crystal's. Glassy ones have 0.15 to 0.4 of it, and some lie between.", "The hybrid's gaps of these glasses can miss those of real films by about 2 eV either way. Silica's is 9.9 eV against a measured 8.9 (Afanas'ev and Stesmans, 2000)."], "quench_ps": 14.1, "partly_crystallised": false, "density_g_cm3": 3.372, "optical_permittivity_zz": 3.065, "gap_ev": {"r2scan": 3.311, "hse06": 4.23, "dielectric_dependent_pbe0": 5.657, "dielectric_dependent_pbe0_with_vibrations": 5.408}, "cations": {"Ba": {"anions_around": 6.333, "median_bond_angstrom": 2.775}, "Mg": {"anions_around": 4.439, "median_bond_angstrom": 2.009}}, "largest_force_left_ev_angstrom": 0.03, "structure_from_learned_potential": {"lattice_angstrom": [[11.663, 0.0, 0.0], [0.0, 11.663, 0.0], [0.0, 0.0, 11.663]], "sites_fractional": [["O", 0.1896, 0.946, 0.9571], ["Mg", 0.9046, 0.2729, 0.4224], ["O", 0.1963, 0.1952, 0.5139], ["Mg", 0.0332, 0.9707, 0.8134], ["O", 0.1649, 0.4079, 0.8998], ["O", 0.8037, 0.2716, 0.5622], ["O", 0.4486, 0.9423, 0.6018], ["Mg", 0.0618, 0.122, 0.5898], ["Mg", 0.4242, 0.243, 0.1576], ["Mg", 0.6139, 0.9876, 0.6251], ["O", 0.9999, 0.3988, 0.5018], ["O", 0.1593, 0.0364, 0.7052], ["O", 0.062, 0.1965, 0.0757], ["O", 0.7956, 0.3437, 0.8011], ["Mg", 0.2249, 0.8681, 0.2854], ["O", 0.8191, 0.6981, 0.776], ["Mg", 0.0477, 0.4603, 0.3447], ["O", 0.9294, 0.926, 0.6861], ["Mg", 0.7051, 0.6246, 0.0455], ["Mg", 0.9707, 0.0094, 0.2985], ["Ba", 0.9639, 0.3662, 0.9479], ["Mg", 0.3339, 0.8855, 0.0544], ["Mg", 0.7944, 0.9595, 0.7862], ["Mg", 0.27, 0.0271, 0.8323], ["Mg", 0.4619, 0.891, 0.7771], ["Mg", 0.1989, 0.7807, 0.8736], ["O", 0.4426, 0.162, 0.3083], ["Mg", 0.4191, 0.8918, 0.4486], ["Mg", 0.8903, 0.7243, 0.9325], ["Mg", 0.1607, 0.3561, 0.5324], ["O", 0.3561, 0.0692, 0.0941], ["O", 0.7937, 0.5074, 0.6021], ["O", 0.2139, 0.7283, 0.0443], ["O", 0.1513, 0.7166, 0.3325], ["Mg", 0.7705, 0.6125, 0.3339], ["O", 0.5967, 0.6752, 0.6542], ["O", 0.5886, 0.0334, 0.0545], ["Mg", 0.6047, 0.504, 0.2399], ["O", 0.7229, 0.2946, 0.3525], ["Mg", 0.6679, 0.2466, 0.6555], ["Mg", 0.0825, 0.8498, 0.0614], ["O", 0.9342, 0.5822, 0.3479], ["O", 0.7362, 0.0981, 0.7097], ["O", 0.7451, 0.7898, 0.0062], ["Mg", 0.8212, 0.8414, 0.1466], ["Mg", 0.1136, 0.8073, 0.4691], ["Mg", 0.9198, 0.1141, 0.0511], ["Mg", 0.8295, 0.5267, 0.788], ["O", 0.9631, 0.7439, 0.1307], ["Mg", 0.2667, 0.6062, 0.4061], ["O", 0.1369, 0.7702, 0.6226], ["O", 0.6071, 0.5893, 0.9045], ["O", 0.8615, 0.5618, 0.9748], ["Mg", 0.6544, 0.721, 0.8078], ["O", 0.4631, 0.2698, 0.9906], ["Mg", 0.5312, 0.6608, 0.5026], ["O", 0.2088, 0.4503, 0.4014], ["O", 0.9444, 0.1086, 0.4506], ["Mg", 0.2449, 0.9188, 0.6218], ["Mg", 0.963, 0.7439, 0.3087], ["O", 0.09, 0.5074, 0.142], ["Mg", 0.2159, 0.5606, 0.9638], ["Mg", 0.9424, 0.5574, 0.5346], ["Mg", 0.2797, 0.7006, 0.6684], ["O", 0.9885, 0.51, 0.7226], ["O", 0.3051, 0.8442, 0.7597], ["Mg", 0.7591, 0.6706, 0.6162], ["O", 0.3436, 0.6031, 0.2556], ["Ba", 0.2213, 0.1386, 0.3174], ["O", 0.0085, 0.236, 0.7157], ["Mg", 0.4639, 0.1084, 0.9637], ["O", 0.1205, 0.9646, 0.1965], ["O", 0.4595, 0.8134, 0.96], ["O", 0.2347, 0.6236, 0.808], ["O", 0.6339, 0.021, 0.2868], ["Mg", 0.9302, 0.5725, 0.1377], ["O", 0.3818, 0.8718, 0.2233], ["O", 0.9755, 0.3276, 0.2707], ["O", 0.0273, 0.8037, 0.876], ["Mg", 0.698, 0.4086, 0.5], ["Mg", 0.8127, 0.337, 0.2186], ["Mg", 0.9115, 0.3672, 0.6496], ["O", 0.369, 0.5104, 0.9982], ["Ba", 0.6451, 0.3619, 0.9842], ["O", 0.2519, 0.9122, 0.4479], ["O", 0.8647, 0.0019, 0.1649], ["O", 0.5583, 0.3649, 0.6042], ["O", 0.5623, 0.6365, 0.1427], ["Mg", 0.8617, 0.1813, 0.7821], ["Mg", 0.8887, 0.883, 0.5282], ["Ba", 0.4634, 0.5039, 0.7388], ["O", 0.5998, 0.1367, 0.5361], ["Mg", 0.1078, 0.335, 0.158], ["Ba", 0.3956, 0.1666, 0.631], ["Mg", 0.6107, 0.8908, 0.9723], ["Mg", 0.3033, 0.3277, 0.97], ["O", 0.6272, 0.5448, 0.4043], ["O", 0.7659, 0.5073, 0.1828], ["O", 0.245, 0.1821, 0.8961], ["Mg", 0.4725, 0.6458, 0.9969], ["Mg", 0.9807, 0.7567, 0.7057], ["Mg", 0.1629, 0.2644, 0.7802], ["O", 0.7912, 0.2281, 0.0908], ["Mg", 0.1491, 0.4935, 0.7533], ["O", 0.9047, 0.0575, 0.8913], ["O", 0.5012, 0.385, 0.2129], ["Mg", 0.4824, 0.0151, 0.2024], ["Mg", 0.6757, 0.8799, 0.3698], ["O", 0.3672, 0.6272, 0.5409], ["Ba", 0.425, 0.3834, 0.4196], ["Mg", 0.3685, 0.4689, 0.1584], ["O", 0.2742, 0.3216, 0.1481], ["O", 0.9894, 0.881, 0.3968], ["Mg", 0.1938, 0.0987, 0.0405], ["Mg", 0.7157, 0.0837, 0.1524], ["O", 0.434, 0.0513, 0.8143], ["O", 0.9051, 0.7182, 0.552], ["Mg", 0.4655, 0.7253, 0.2472], ["Mg", 0.1867, 0.6405, 0.1864], ["Mg", 0.786, 0.1019, 0.5349], ["O", 0.533, 0.7866, 0.3918], ["O", 0.244, 0.3773, 0.6754], ["O", 0.6361, 0.8903, 0.7971], ["Mg", 0.6035, 0.1645, 0.3724], ["O", 0.7345, 0.9364, 0.5163], ["O", 0.7833, 0.7731, 0.2942]]}, "structure_after_r2scan": {"lattice_angstrom": [[11.568, -0.074, 0.122], [-0.074, 11.803, -0.099], [0.122, -0.099, 11.606]], "sites_fractional": [["O", 0.1829, 0.953, 0.9518], ["Mg", 0.9007, 0.273, 0.4202], ["O", 0.1987, 0.2008, 0.5074], ["Mg", 0.0381, 0.9672, 0.8119], ["O", 0.166, 0.3993, 0.8967], ["O", 0.8016, 0.2672, 0.5634], ["O", 0.4428, 0.9372, 0.5978], ["Mg", 0.0678, 0.1194, 0.5845], ["Mg", 0.4287, 0.2501, 0.1591], ["Mg", 0.6086, 0.9871, 0.6283], ["O", 0.9928, 0.4021, 0.5032], ["O", 0.1661, 0.0324, 0.6972], ["O", 0.0659, 0.1997, 0.0733], ["O", 0.7987, 0.3376, 0.8064], ["Mg", 0.224, 0.8711, 0.2832], ["O", 0.8209, 0.6947, 0.7765], ["Mg", 0.0401, 0.4642, 0.3511], ["O", 0.931, 0.9202, 0.6834], ["Mg", 0.7058, 0.6249, 0.0477], ["Mg", 0.969, 0.0075, 0.3016], ["Ba", 0.9608, 0.3655, 0.9526], ["Mg", 0.3352, 0.8879, 0.0545], ["Mg", 0.7958, 0.9593, 0.784], ["Mg", 0.2737, 0.0242, 0.8273], ["Mg", 0.4626, 0.8826, 0.7806], ["Mg", 0.1988, 0.7772, 0.8789], ["O", 0.4446, 0.166, 0.3053], ["Mg", 0.421, 0.9008, 0.4368], ["Mg", 0.893, 0.7249, 0.9353], ["Mg", 0.1551, 0.3574, 0.5309], ["O", 0.3547, 0.0672, 0.0906], ["O", 0.7906, 0.4995, 0.6164], ["O", 0.2185, 0.7466, 0.0522], ["O", 0.1499, 0.7225, 0.3306], ["Mg", 0.7761, 0.614, 0.3349], ["O", 0.5909, 0.676, 0.6605], ["O", 0.5904, 0.0341, 0.0546], ["Mg", 0.6006, 0.513, 0.2444], ["O", 0.7237, 0.2937, 0.3555], ["Mg", 0.6651, 0.2403, 0.6579], ["Mg", 0.082, 0.8593, 0.0638], ["O", 0.94, 0.5859, 0.3158], ["O", 0.7384, 0.0955, 0.7105], ["O", 0.7425, 0.7894, 0.0055], ["Mg", 0.8189, 0.843, 0.1458], ["Mg", 0.1115, 0.8131, 0.4699], ["Mg", 0.9234, 0.114, 0.0522], ["Mg", 0.829, 0.5264, 0.7957], ["O", 0.9613, 0.7499, 0.1223], ["Mg", 0.2616, 0.6113, 0.4073], ["O", 0.1357, 0.7561, 0.6161], ["O", 0.6101, 0.5861, 0.9055], ["O", 0.8629, 0.5631, 0.9744], ["Mg", 0.6566, 0.7215, 0.8141], ["O", 0.4678, 0.2687, 0.9907], ["Mg", 0.5279, 0.6663, 0.5058], ["O", 0.2023, 0.4563, 0.4006], ["O", 0.9483, 0.1129, 0.4454], ["Mg", 0.2595, 0.9137, 0.6189], ["Mg", 0.9655, 0.7484, 0.3025], ["O", 0.1019, 0.5151, 0.1161], ["Mg", 0.2089, 0.5497, 0.969], ["Mg", 0.948, 0.5523, 0.566], ["Mg", 0.276, 0.6943, 0.6707], ["O", 0.9902, 0.5041, 0.7268], ["O", 0.3031, 0.8387, 0.7608], ["Mg", 0.7526, 0.6584, 0.6191], ["O", 0.3418, 0.6081, 0.2557], ["Ba", 0.2183, 0.1418, 0.3079], ["O", 0.0111, 0.2324, 0.7121], ["Mg", 0.4671, 0.108, 0.9618], ["O", 0.117, 0.9651, 0.2013], ["O", 0.4615, 0.8105, 0.9574], ["O", 0.2325, 0.6198, 0.8147], ["O", 0.6321, 0.0204, 0.2895], ["Mg", 0.9357, 0.5767, 0.1369], ["O", 0.3856, 0.8779, 0.2267], ["O", 0.9749, 0.3363, 0.266], ["O", 0.0287, 0.8024, 0.8716], ["Mg", 0.6976, 0.4055, 0.5058], ["Mg", 0.809, 0.3416, 0.219], ["Mg", 0.9063, 0.3597, 0.6551], ["O", 0.3673, 0.5093, 0.9985], ["Ba", 0.6494, 0.3654, 0.9846], ["O", 0.2509, 0.9153, 0.4459], ["O", 0.8649, 0.0022, 0.1649], ["O", 0.5548, 0.3582, 0.6089], ["O", 0.5611, 0.6403, 0.1438], ["Mg", 0.8639, 0.1772, 0.7847], ["Mg", 0.8799, 0.8706, 0.5299], ["Ba", 0.4624, 0.5037, 0.7417], ["O", 0.5964, 0.1316, 0.5392], ["Mg", 0.1098, 0.3417, 0.1542], ["Ba", 0.3909, 0.1676, 0.6299], ["Mg", 0.6117, 0.8923, 0.972], ["Mg", 0.3083, 0.3275, 0.9682], ["O", 0.6323, 0.548, 0.4121], ["O", 0.7603, 0.5059, 0.1801], ["O", 0.2554, 0.1826, 0.8864], ["Mg", 0.4726, 0.6447, 0.9986], ["Mg", 0.9795, 0.7575, 0.7058], ["Mg", 0.1646, 0.2643, 0.7792], ["O", 0.7933, 0.228, 0.0921], ["Mg", 0.1514, 0.489, 0.7552], ["O", 0.9075, 0.0555, 0.8908], ["O", 0.4972, 0.3928, 0.2184], ["Mg", 0.4823, 0.0212, 0.2006], ["Mg", 0.6743, 0.88, 0.3696], ["O", 0.3651, 0.6199, 0.5419], ["Ba", 0.418, 0.3884, 0.428], ["Mg", 0.3649, 0.4713, 0.1608], ["O", 0.2754, 0.3218, 0.1467], ["O", 0.9844, 0.8811, 0.4002], ["Mg", 0.1976, 0.1053, 0.031], ["Mg", 0.7168, 0.0847, 0.1542], ["O", 0.4407, 0.0443, 0.8123], ["O", 0.8989, 0.7073, 0.5484], ["Mg", 0.4637, 0.73, 0.2473], ["Mg", 0.1899, 0.6471, 0.184], ["Mg", 0.7886, 0.0981, 0.5352], ["O", 0.5307, 0.786, 0.3925], ["O", 0.2455, 0.3776, 0.6702], ["O", 0.6386, 0.8879, 0.7969], ["Mg", 0.6025, 0.1646, 0.3762], ["O", 0.7318, 0.9355, 0.5172], ["O", 0.7828, 0.7734, 0.2934]]}, "run_times": ["r²SCAN and HSE06 on the channel in our DFT code, 2 runs (3 to 12 atoms): 8 to 30 s each on 16 vCPUs (AMD EPYC, Intel Xeon).", "melt, quench and vibrations of the glass with PET-MAD, 6 runs (126 atoms): 1,960 to 3,613 s each on 4 vCPUs (AMD EPYC).", "r²SCAN relaxation of the glass in our DFT code, 6 runs (126 atoms): 153 to 312 s each on 16 vCPUs (AMD EPYC, Intel Xeon).", "levels of the glass in our DFT code, once with HSE06 and twice with dielectric-dependent PBE0, 6 runs (126 atoms): 444 to 692 s each on 16 vCPUs (AMD EPYC).", "melt and quench of the film with PET-MAD, 16 runs (152 atoms): 1,281 to 3,345 s each on 4 vCPUs (AMD EPYC, Intel Xeon).", "relaxation of the sheet on the film with PET-MAD and D3, 16 runs (188 atoms): 494 to 800 s each on 4 vCPUs (AMD EPYC).", "r²SCAN+rVV10 relaxation of the stack in our DFT code, 16 runs (188 atoms): 93 to 398 s each on 16 vCPUs (AMD EPYC, Intel Xeon)."]}